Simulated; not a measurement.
{"formula": "Yb2MgRuO6", "space_group": "R-3", "property": "orbital make-up of the electronic states", "method": {"name": "r²SCAN, with Löwdin's projections of the states", "program": "our DFT code", "known_error": "In our tests on 61 crystals, our DFT code and VASP agreed within 0.05 eV on a centre and 1 point on a share nine times in ten, but another choice of orbitals often changes a share by 10 to 60% of itself, and typically moves a centre by 0.1 eV, or by 0.3 for an early metal's d and 0.7 for a metal's p."}, "notes": ["Our DFT code projects the states on free atoms' orbitals, made orthogonal by Löwdin's method, and our own script averages over energy, so counts and shares are approximate.", "A shell's centre is the mean energy of the middle 80% of its filled states, over all its element's atoms, and its marks are the means around their 10% and 90% points. Its count includes its share of the bonds, so a formally empty shell has one too.", "What a shell has below the lowest energy that is counted, as in the 2s bands of N, O and F, is left out, so its count can be short.", "Energies are from the valence-band top, and states are counted down to −12 eV. A shell may have gaps between its marks, so its centre is a mean and needn't be a level. Weight in a distant band can pull a mark far out, and the centre too.", "The shares of the highest filled and the lowest empty state are means over any states that are degenerate with them. Those within 0.3 eV can differ, since a flatter band nearby can outweigh that state.", "The rest of the states lies in shells that aren't named, such as most elements' outer s, or in no orbital, as between the atoms. Most metals' empty p shells aren't projected on, so their neighbours' counts and shares take in part of that weight.", "The d shell of Yb is wide enough to take in part of the neighbours' states, so its weight in the filled states can be too high.", "These states are calculated without spin–orbit coupling, which would split Yb 4f.", "The remaining notes are on the crystal's structure and ground state.", "r²SCAN binds trivalent Yb too weakly, by about 0.6 eV for each Yb atom beyond its usual error, and divalent YbCl₂ by 0.4, in our tests against measurement. It also puts Yb's filled 4f levels too high, which narrows the gap of a compound of divalent Yb or closes it.", "Beside the open 4f shell of trivalent Ce, Eu or Yb, the gap in r²SCAN usually opens at the 4f levels, and was 4 to 8 times too narrow in our tests on five oxides.", "The magnetic orders were compared without spin–orbit coupling, which is strong on Ru, and can change which is lowest.", "r²SCAN can choose the wrong magnetic order, or give one to a crystal that really has none."], "structure": {"cell": {"a": 5.522, "c": 13.058}, "sites": [["Yb", "6c", 0, 0, 0.2708], ["Mg", "3a", 0, 0, 0], ["Ru", "3b", 0, 0, 0.5], ["O", "18f", 0.0182, 0.4089, 0.2532]], "relaxed_in": "r²SCAN", "starting_structure": "a calculated one from the Alexandria database"}, "values": {"filled_shells": {"Yb 5d": {"electrons_per_atom": 1.1, "centre_eV": -4.49, "lower_mark_eV": -6.6, "upper_mark_eV": -2.1}, "Yb 4f": {"electrons_per_atom": 13.3, "centre_eV": -1.32, "lower_mark_eV": -2.2, "upper_mark_eV": -0.6}, "Ru 4d": {"electrons_per_atom": 5.7, "centre_eV": -4.7, "lower_mark_eV": -6.8, "upper_mark_eV": -0.9}, "O 2p": {"electrons_per_atom": 5.0, "centre_eV": -3.94, "lower_mark_eV": -6.3, "upper_mark_eV": -2.0}}, "shares_within_0.3_eV_of_the_valence_band_top_percent": {"Yb 4f": 58, "Ru 4d": 24, "O 2p": 14, "Yb 5d": 2, "the rest": 2}, "shares_within_0.3_eV_of_the_conduction_band_bottom_percent": {"Yb 4f": 81, "Ru 4d": 10, "O 2p": 7, "Yb 5d": 1, "the rest": 1}, "shares_of_the_highest_filled_state_percent": {"Yb 4f": 67, "Ru 4d": 18, "O 2p": 13, "Yb 5d": 1, "the rest": 1}, "shares_of_the_lowest_empty_state_percent": {"Yb 4f": 94, "O 2p": 3, "Ru 4d": 2}}, "ground_state": {"method": "r²SCAN", "program": "our DFT code", "energy_above_hull_meV_per_atom": 75, "magnetic_order": "antiferromagnetic"}, "run_times": {"this_property": ["Our DFT code, r²SCAN single point with density of states (20 atoms, 144 k-points, 770-point k-mesh for the density of states, spin-polarised): 6.0 min on 32 vCPUs (AMD EPYC)."]}}